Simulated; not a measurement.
{"material": "GaN with Fe on 16.7% of the cation sites, stress-free", "wanted": "its permittivity, stiffness and piezoelectric constants", "series": ["GaN with 8 X on cation sites, in a cell of 48 formula units, stress-free: the element X changes", "GaN with n Fe on cation sites, in a cell of 48 formula units, stress-free: the number n changes"], "method": "Plane-wave PAW DFT in our DFT code, at 0 K, in a neutral periodic cell of 48 formula units, Ga40Fe8N48, with a smooth cutoff centred at 570 eV (510 in HSE06). Structures were searched with the learned potential PET-MAD, and relaxed on the forces of r²SCAN+rVV10. The cations are in one fixed quasi-random arrangement. The cell's a and c are relaxed, and it keeps its hexagonal shape. The moments of Fe start high and parallel, and there is no Hubbard U. Values in r²SCAN, PBEsol, LDA and HSE06 are each relaxed again in that functional, on its own lattice. Gaps are between the last filled and the first empty level on four k-points that include Γ, after a search for lower electronic states. Optical permittivities and Born charges are by perturbation theory, on k-points that our DFT code refines. The ions' harmonic response, the stiffness and the Berry phases are by finite differences on a shifted 2×2×2 k-mesh, and in HSE06 on those four points.", "definitions": "Permittivities are relative and at fixed strain, stiffnesses are at fixed field, and piezoelectric constants are the proper ones. All are those of one domain, with no part from moving walls, hopping defects or a change of phase. Axis 3 is c, from a cation to the anion that it bonds along c, and the tensors are averaged about it. d33f = e33/C33 and e31f = e31 − e33·C13/C33 are a clamped film's, kt² = e33²/(e33² + ε₀·ε33·C33), and the sound speed is the longitudinal one at open circuit. The effective polar frequency is that at which one vibration with all the Born charges' strength would give the ions' part of the permittivity. The shifts are means along axis 3, for a field or a strain along it, and linearity is tested only there. Coordinations are Hoppe's effective ones.", "known_errors": ["Mean errors of r²SCAN+rVV10 against measurements at room temperature, with marks that were set beforehand: undoped wurtzites' stiffness, 5% on 15 values (mark 10%); undoped wurtzites' piezoelectric constants, 17% on 6 values (mark 20%); undoped wurtzites' static permittivity, 8% on 5 values (mark 15%); d33 in wurtzite alloys other than AlScN, 57% on 4 values (mark 30%), which misses; their gain in d33, 37% on 6 changes with doping (mark 50%); wurtzites' optical permittivity, 12% on 11 values (mark 10%) and 37% on 5 changes with doping (mark 50%), which misses.", "For GaN alone, the sizes were off by these amounts: static permittivity +0 to +1% (2 values); stiffness −2 to +5% (5 values); optical permittivity +1% (1 value).", "Most alloys' measured values are films' or resonators', and laboratories differ by up to about half, so that error may not all be the method's. Strained films, GaN's piezoelectric constants and hosts other than AlN, GaN and ZnO weren't checked against measurements.", "Against denser k-meshes, in three alloys, the semilocal permittivities, stiffnesses and e33 moved by 0.2% at most, and the shears' e by under 2%.", "In 8 polar cells VASP, along our DFT code's patterns of shifts, differed on average by 12.6% in the ions' part of ε33, 1.2% in e33 and 0.3% in C33.", "In 12 nitride alloys, the standard deviation between two or three quasi-random arrangements was 0 to 8% in e33, 1 to 12% in d33f and 0 to 5% in ε33."], "doubts": ["Some of these results are doubtful; see the notes after them."], "phases": {"wurtzite": {"static_permittivity_33": {"r²SCAN+rVV10": 11.7, "r²SCAN": 11.79, "HSE06": 11.13}, "static_permittivity_11": {"r²SCAN+rVV10": 10.5, "r²SCAN": 10.56, "HSE06": 9.95}, "optical_permittivity_33": {"r²SCAN+rVV10": 6.3, "r²SCAN": 6.29, "HSE06": 5.68}, "optical_permittivity_11": {"r²SCAN+rVV10": 6.08, "r²SCAN": 6.07, "HSE06": 5.52}, "e33_C_per_m2": {"r²SCAN+rVV10": 0.78, "r²SCAN": 0.72, "HSE06": 0.76}, "e31_C_per_m2": {"r²SCAN+rVV10": -0.42, "r²SCAN": -0.38, "HSE06": -0.39}, "e15_C_per_m2": {"r²SCAN+rVV10": -0.26, "r²SCAN": -0.23, "HSE06": -0.24}, "d33_pm_per_V": {"r²SCAN+rVV10": 3.0, "r²SCAN": 2.8, "HSE06": 2.9}, "d31_pm_per_V": {"r²SCAN+rVV10": -1.5, "r²SCAN": -1.4, "HSE06": -1.4}, "d15_pm_per_V": {"r²SCAN+rVV10": -3.0, "r²SCAN": -2.6, "HSE06": -2.6}, "d33f_pm_per_V": {"r²SCAN+rVV10": 2.09, "r²SCAN": 1.95, "HSE06": 2.05}, "e31f_C_per_m2": {"r²SCAN+rVV10": -0.64, "r²SCAN": -0.59, "HSE06": -0.61}, "thickness_coupling_kt2_percent": {"r²SCAN+rVV10": 1.5, "r²SCAN": 1.3, "HSE06": 1.6}, "C33_GPa": {"r²SCAN+rVV10": 372, "r²SCAN": 368, "HSE06": 372}, "C11_GPa": {"r²SCAN+rVV10": 340, "r²SCAN": 338, "HSE06": 346}, "C12_GPa": {"r²SCAN+rVV10": 140, "r²SCAN": 135, "HSE06": 137}, "C13_GPa": {"r²SCAN+rVV10": 109, "r²SCAN": 106, "HSE06": 107}, "C44_GPa": {"r²SCAN+rVV10": 87, "r²SCAN": 88, "HSE06": 92}, "sound_speed_along_c_km_per_s": {"r²SCAN+rVV10": 7.98, "r²SCAN": 7.95, "HSE06": 8.0}, "gap_eV": {"r²SCAN+rVV10": 0.86, "r²SCAN": 0.87, "PBEsol": 0.0, "LDA": 0.05, "HSE06": 2.33}, "lattice_constants_A": {"r²SCAN+rVV10": [3.187, 5.181], "r²SCAN": [3.194, 5.191], "PBEsol": [3.188, 5.187], "LDA": [3.145, 5.146], "HSE06": [3.196, 5.183]}, "no_value": {"PBEsol": "Its gap is under 0.3 eV, so no response was calculated.", "LDA": "Its gap is under 0.3 eV, so no response was calculated."}, "what_explains_them_in_r²SCAN+rVV10": {"c_over_a": 1.626, "mean_u": 0.377, "least_and_most_buckling_of_a_column_A": [0.62, 0.64], "volume_per_cation_site_A3": 22.78, "density_g_per_cm3": 5.935, "by_element": {"Ga": {"coordination": 4.0, "bond_A": 1.945, "bader_charge_e": 1.67, "born_charge_11_33_e": [2.7, 2.83], "shift_against_N_pm_per_MV_per_cm": 0.24, "shift_against_N_pm_per_percent_of_strain": 0.86}, "Fe": {"coordination": 4.0, "bond_A": 1.967, "bader_charge_e": 1.55, "born_charge_11_33_e": [2.36, 2.62], "shift_against_N_pm_per_MV_per_cm": 0.23, "shift_against_N_pm_per_percent_of_strain": 1.21}, "N": {"coordination": 4.0, "bond_A": 1.948, "bader_charge_e": -1.65, "born_charge_11_33_e": [-2.64, -2.79]}}, "moment_muB": 40.0, "effective_polar_frequency_11_33_per_cm": [545, 520], "ions'_part_of_the_permittivity_33": {"linear": 5.4, "between fields of ±1 MV/cm": 5.4}, "with_the_ions_clamped": {"e33_C_per_m2": -1.0, "C33_GPa": 443}, "ions'_part_of_e33_C_per_m2": {"linear": 1.78, "between strains of ±0.5%": 1.78}}}}, "changes": {"from": "GaN, stress-free", "the wurtzite phase's static permittivity along c": {"r²SCAN+rVV10": 1.16, "r²SCAN": 1.16, "HSE06": 0.85, "methods_agree_on_the_sign": "yes"}, "the wurtzite phase's e33, in C/m²": {"r²SCAN+rVV10": -0.01, "r²SCAN": -0.01, "HSE06": -0.01, "methods_agree_on_the_sign": "too close to tell"}, "the wurtzite phase's d33 with its plane clamped, in pm/V": {"r²SCAN+rVV10": 0.13, "r²SCAN": 0.13, "HSE06": 0.13, "methods_agree_on_the_sign": "yes"}, "the wurtzite phase's thickness coupling kt², in %": {"r²SCAN+rVV10": -0.1, "r²SCAN": -0.1, "HSE06": 0.0, "methods_agree_on_the_sign": "too close to tell"}, "the wurtzite phase's C33, in GPa": {"r²SCAN+rVV10": -32, "r²SCAN": -31, "HSE06": -29, "methods_agree_on_the_sign": "yes"}}, "r²SCAN+rVV10_structure_of_the_wurtzite_phase": {"cell_A": [[9.56, 0.0, 0.0], [0.0, 11.039, 0.0], [0.0, 0.0, 10.362]], "fractional_positions": {"Ga": "0.9998 0.0002 0.0006; 0.1663 0.2497 0.0001; 0.0000 0.1663 0.2505; 0.1657 0.4156 0.2497; 0.9996 0.0002 0.5005; 0.1660 0.2497 0.5005; 0.9996 0.1665 0.7504; 0.1656 0.4159 0.7504; 0.0001 0.5002 0.9998; 0.1661 0.7504 0.9999; 0.0003 0.6669 0.2506; 0.1666 0.9169 0.2499; 0.0001 0.5003 0.5008; 0.1660 0.7507 0.5004; 0.9999 0.6664 0.7503; 0.1658 0.9174 0.7507; 0.3330 0.0002 0.0000; 0.4997 0.2498 0.0001; 0.3328 0.1669 0.2498; 0.5001 0.4155 0.2492; 0.5004 0.2492 0.4999; 0.3328 0.1668 0.7502; 0.3326 0.4995 0.9990; 0.5002 0.7503 0.9994; 0.4997 0.9176 0.2498; 0.5005 0.7508 0.5001; 0.5002 0.9176 0.7499; 0.8335 0.2502 0.0001; 0.6669 0.1668 0.2503; 0.6674 0.0001 0.5001; 0.8335 0.2498 0.5003; 0.6672 0.1664 0.7501; 0.8337 0.4164 0.7502; 0.6665 0.4999 0.9992; 0.8336 0.7499 0.0001; 0.8337 0.9169 0.2505; 0.6672 0.5000 0.5001; 0.8339 0.7502 0.5006; 0.6672 0.6671 0.7500; 0.8337 0.9165 0.7501", "Fe": "0.3331 0.0001 0.4999; 0.5011 0.4158 0.7492; 0.3330 0.6657 0.2488; 0.3334 0.4990 0.4972; 0.3334 0.6680 0.7492; 0.6668 0.0001 0.0001; 0.8342 0.4166 0.2504; 0.6673 0.6669 0.2506", "N": "0.0000 0.0002 0.1887; 0.1660 0.2493 0.1883; 0.9996 0.1663 0.4387; 0.1643 0.4156 0.4376; 0.9996 0.0005 0.6887; 0.1659 0.2493 0.6886; 0.9998 0.1666 0.9386; 0.1659 0.4160 0.9388; 0.0015 0.5011 0.1878; 0.1652 0.7511 0.1881; 0.0000 0.6664 0.4388; 0.1647 0.9166 0.4379; 0.9997 0.5000 0.6889; 0.1644 0.7518 0.6885; 0.0001 0.6664 0.9385; 0.1662 0.9170 0.9390; 0.3328 0.0006 0.1885; 0.5000 0.2488 0.1885; 0.3329 0.1685 0.4379; 0.5024 0.4155 0.4377; 0.3327 0.0000 0.6896; 0.5002 0.2475 0.6878; 0.3331 0.1668 0.9386; 0.4997 0.4164 0.9392; 0.3327 0.4974 0.1881; 0.5000 0.7530 0.1867; 0.3333 0.6695 0.4398; 0.5019 0.9167 0.4381; 0.3296 0.4980 0.6887; 0.5021 0.7515 0.6883; 0.3328 0.6666 0.9394; 0.4985 0.9165 0.9378; 0.6671 0.0003 0.1898; 0.8337 0.2485 0.1882; 0.6673 0.1665 0.4387; 0.8338 0.4165 0.4399; 0.6675 0.0000 0.6885; 0.8334 0.2500 0.6887; 0.6667 0.1684 0.9380; 0.8336 0.4169 0.9385; 0.6644 0.4988 0.1867; 0.8351 0.7509 0.1882; 0.6671 0.6666 0.4399; 0.8337 0.9165 0.4389; 0.6685 0.5008 0.6884; 0.8338 0.7501 0.6888; 0.6669 0.6668 0.9382; 0.8349 0.9159 0.9381"}}, "notes_on_the_results": {"doubts": ["In the wurtzite phase our DFT code warned of lower_energy_magnetic_state."]}, "run_times": ["one phase's search with PET-MAD, and its r²SCAN+rVV10 relaxations in our DFT code, 2 runs (96 atoms): 325 to 390 s each on 8 vCPUs (Intel Xeon).", "r²SCAN+rVV10 relaxations and responses to fields and strains, for 1 phase, in our DFT code (96 atoms): 8,029 s on 16 vCPUs (Intel Xeon).", "the phases relaxed again in r²SCAN, in our DFT code, with steps from PET-MAD (96 atoms): 132 s on 8 vCPUs (Intel Xeon).", "r²SCAN relaxations and responses to fields and strains, for 1 phase, in our DFT code (96 atoms): 6,228 s on 16 vCPUs (Intel Xeon).", "the phases relaxed again in PBEsol, in our DFT code, with steps from PET-MAD (96 atoms): 105 s on 8 vCPUs (Intel Xeon).", "PBEsol relaxations and responses to fields and strains, for 1 phase, in our DFT code (96 atoms): 811 s on 16 vCPUs (Intel Xeon).", "the phases relaxed again in LDA, in our DFT code, with steps from PET-MAD (96 atoms): 1,041 s on 8 vCPUs (Intel Xeon).", "LDA relaxations and responses to fields and strains, for 1 phase, in our DFT code (96 atoms): 377 s on 16 vCPUs (Intel Xeon 6975P-C).", "HSE06 relaxations and responses to fields and strains, for 1 phase, in our DFT code (96 atoms): 424 s on one H100."]}